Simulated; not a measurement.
{"material": "amorphous SiO₂/largely crystalline HfO₂ with an oxide layer of 50% Ce and 50% Li", "family": "dipole layers between amorphous silica and largely crystalline hafnia", "design": {"dopant": "Li", "codopant": "Ce", "share": 50}, "added_cations_1e14_per_cm2": {"Ce": 3.63, "Li": 3.63}, "method": "Learned potentials made this structure. NEP89 quenched the two films, and PET-MAD relaxed them, and then, with every mass set to 25 u, melted the middle of the stack at 5000 K, held it at 3200 K for 4.5 ps, cooled it to 1400 K in 9 ps and then to 100 K, and relaxed it. r²SCAN at 500 eV (PAW, Γ point, dipole correction) then relaxed it for up to 12 steps, towards 0.12 eV/Å. Atoms tagged 0 stayed where the potentials put them, and those tagged 2 moved as one body. The undoped stacks' and crystalline oxides' values were calculated beforehand in the DFT code, with the same PAW files. A threshold shift is the vacuum step of a blank, which is the same stack with a layer of HfO₂, less this stack's.", "check_against_measurements": "This method missed its check: for six elements, differences between mean shifts were 0.32 V off, where 0.25 was allowed and predicting no change gives 0.44. That supports a large change's direction, and not its size. The other quantities are unchecked. No measured shift was compared for Ce. No measured shift was compared for Li.", "limits": "There is no silicon channel, gate metal or fixed charge, and the layer was put at the interface by hand. The potentials have no explicit long-range electrostatics. PET-MAD's energies favour large dipoles more than r²SCAN's do, so it probably exaggerates differences between layers. The slab's free faces can set its gap. The melt's height is fixed by an assumed volume for each oxide, which the added thickness mostly repeats.", "note": "This is one small glass. Its step scatters from glass to glass by 0.6 to 1.2 V, depending on the layer, so only the mean of many is a prediction. A state's shares are as the DFT code divides it among the atoms, and another division would give other shares.", "zero_of_the_shifts": "The blank only adds HfO₂ to HfO₂, which should shift nothing, yet its vacuum step lies 0.26 ± 0.05 V from that of the stack with no layer, for an unknown cause. So the zero of these shifts is unsure by about that much, and those from the blank were mostly more negative than the measured ones.", "threshold_shift_of_all_cells_V": {"mean": -0.729, "standard_error": 0.064, "cells": 121, "mean_from_the_stack_with_no_layer": -0.467}, "left_out_of_the_mean_because": "the gap was under 0.2 eV", "r2SCAN": {"vacuum_step_hafnia_less_silica_eV": -1.936, "slab_gap_eV": 0.067, "highest_filled_state_shares": {"O": 0.93, "Si": 0.05, "Hf": 0.0, "Li": 0.02, "Ce": 0.0}, "lowest_empty_state_shares": {"O": 0.04, "Si": 0.0, "Hf": 0.0, "Li": 0.0, "Ce": 0.96}, "threshold_shift_V": 0.234, "largest_force_left_eV_per_angstrom": 0.652, "dopants": {"Ce": {"effective_coordination_number": 5.41, "oxygen_bond_angstrom": 2.279, "share_of_its_oxygens_on_Si": 0.38, "share_of_its_oxygens_on_Hf": 0.67}, "Li": {"effective_coordination_number": 2.82, "oxygen_bond_angstrom": 1.925, "share_of_its_oxygens_on_Si": 0.69, "share_of_its_oxygens_on_Hf": 0.46}}, "Si_O_Si_bridges": 40, "oxygens_on_one_Si": 16, "O_O_bonds": 0}, "structure_from_the_learned_potentials": {"cell_angstrom": [10.5, 10.5, 28.0], "elements": "O O O O O Si Si Si Si O Si Si O O O O O O O O Si Si O O Si Si O O O O Si O O Si Si O O Si O O Si Si Si Si O Si O O O O O O Si Si O O O Si O O O O O Si O O O O O Si O O Hf O Hf Hf Hf Hf O O O O O O O O O O O Hf O O O O O O O O O O O O O O Hf Hf Hf O O O O O Hf Hf Hf O O O O O Hf Hf Hf Hf Hf Hf O Hf O Hf Hf O O O O O Hf Hf O O Hf O O O Li O O O Ce O O Ce Li Ce O O O Li O Ce Li O", "tags": "011010011110010011100101011000111100001111111011100001110000000000111001221111211121211221222121121212211212212121211212122122221122111121222112111111111111111111", "positions_angstrom": [[1.5, 6.109, 8.419], [9.279, 1.959, 11.758], [0.18, 10.234, 11.866], [9.453, 1.032, 5.092], [7.064, 5.53, 16.994], [4.208, 8.184, 6.097], [9.647, 2.476, 5.887], [8.922, 5.999, 11.055], [2.203, 8.24, 15.743], [4.101, 9.521, 10.628], [7.118, 4.395, 9.358], [3.072, 6.487, 8.286], [7.533, 4.379, 7.788], [9.516, 4.562, 11.54], [8.498, 3.562, 5.474], [2.8, 2.696, 7.411], [2.228, 1.306, 9.714], [0.415, 3.07, 9.998], [5.582, 9.87, 12.856], [9.347, 2.106, 7.45], [7.524, 4.675, 6.202], [9.477, 3.191, 10.709], [7.769, 8.031, 7.531], [2.99, 3.736, 10.292], [6.704, 9.218, 7.561], [0.374, 7.272, 8.769], [8.662, 6.681, 12.525], [3.265, 4.152, 5.327], [8.193, 6.123, 5.818], [9.105, 8.671, 5.291], [1.864, 2.631, 10.625], [4.498, 4.954, 12.005], [9.241, 0.468, 9.615], [2.942, 2.685, 15.513], [9.963, 10.041, 5.604], [0.976, 9.902, 5.084], [5.645, 8.907, 6.376], [2.952, 1.328, 8.276], [5.994, 0.814, 10.703], [6.805, 1.66, 13.242], [4.214, 9.128, 12.21], [6.597, 0.527, 12.199], [9.366, 0.392, 11.24], [4.211, 4.82, 10.414], [9.891, 6.719, 10.004], [2.338, 2.895, 5.855], [3.803, 6.942, 18.76], [3.748, 6.262, 9.787], [5.537, 4.194, 9.65], [3.351, 7.867, 7.45], [0.69, 3.065, 5.722], [9.98, 10.101, 7.226], [4.397, 5.188, 5.965], [5.135, 10.362, 9.702], [5.983, 9.191, 9.0], [1.769, 2.118, 12.131], [5.934, 4.643, 5.762], [2.359, 10.478, 5.699], [3.961, 5.355, 7.533], [3.424, 9.337, 5.277], [2.252, 0.192, 7.331], [2.692, 1.472, 5.104], [4.458, 0.77, 8.539], [8.807, 7.499, 6.424], [10.143, 7.243, 7.287], [4.354, 6.725, 5.35], [1.039, 8.589, 9.26], [7.544, 5.713, 10.22], [8.091, 3.183, 9.871], [9.003, 0.622, 8.007], [7.481, 0.161, 7.577], [4.487, 7.611, 12.63], [3.865, 5.118, 22.487], [5.015, 3.367, 22.912], [3.093, 4.84, 18.796], [7.93, 5.201, 18.786], [8.457, 5.922, 14.502], [6.079, 3.816, 16.223], [10.265, 3.377, 22.916], [9.071, 9.959, 18.117], [1.281, 7.007, 19.312], [9.989, 6.224, 15.769], [2.573, 3.375, 22.863], [1.342, 9.39, 14.912], [5.336, 5.118, 21.098], [7.912, 0.112, 15.887], [1.082, 8.156, 17.033], [5.335, 8.62, 21.096], [10.262, 10.376, 22.911], [0.188, 6.237, 17.706], [7.82, 10.374, 22.861], [7.862, 8.624, 20.904], [5.336, 1.621, 21.093], [3.543, 0.125, 18.684], [2.57, 10.372, 22.858], [9.654, 4.559, 18.17], [1.513, 3.498, 15.264], [2.614, 1.627, 20.903], [1.184, 10.224, 19.254], [2.613, 8.625, 20.899], [2.53, 6.902, 14.895], [5.012, 10.37, 22.908], [5.01, 6.868, 22.911], [4.717, 4.901, 17.387], [5.333, 6.856, 17.449], [1.201, 10.376, 21.385], [2.496, 8.643, 18.684], [7.864, 5.122, 20.906], [10.261, 6.873, 22.912], [2.85, 9.72, 12.76], [7.818, 6.877, 22.862], [9.244, 4.089, 14.28], [6.454, 3.371, 21.386], [1.544, 0.547, 13.399], [1.204, 3.377, 21.388], [5.885, 1.927, 17.09], [6.54, 6.85, 19.252], [7.865, 1.626, 20.905], [6.576, 0.084, 19.25], [7.822, 3.374, 22.863], [4.934, 1.489, 18.768], [3.863, 8.62, 22.484], [9.113, 8.623, 22.489], [1.771, 1.578, 18.574], [6.45, 6.87, 21.387], [9.116, 5.123, 22.49], [2.569, 6.875, 22.854], [3.868, 1.62, 22.487], [6.619, 4.939, 14.521], [10.115, 2.85, 15.596], [6.452, 10.372, 21.386], [0.085, 8.625, 21.099], [2.887, 1.362, 14.611], [8.166, 2.943, 16.467], [7.004, 3.364, 19.162], [4.246, 3.633, 15.154], [9.117, 1.626, 22.49], [7.769, 8.666, 18.84], [0.086, 1.629, 21.1], [2.614, 5.12, 20.901], [1.199, 6.874, 21.383], [1.866, 5.245, 17.296], [6.468, 8.611, 17.317], [0.084, 5.124, 21.097], [8.137, 2.869, 13.213], [2.958, 2.214, 17.084], [4.138, 3.178, 19.292], [8.03, 10.164, 11.89], [6.372, 9.277, 15.237], [5.391, 7.268, 15.388], [8.991, 7.1, 18.567], [8.178, 1.645, 18.175], [1.457, 5.41, 15.387], [4.47, 5.887, 13.867], [0.038, 1.645, 17.345], [10.338, 1.137, 14.606], [3.447, 8.681, 16.72], [8.581, 8.52, 12.787], [1.483, 3.398, 19.312], [9.842, 9.801, 16.008], [1.628, 9.76, 10.411], [8.136, 8.196, 14.7]]}, "structure_after_r2SCAN": {"cell_angstrom": [10.5, 10.5, 28.0], "elements": "O O O O O Si Si Si Si O Si Si O O O O O O O O Si Si O O Si Si O O O O Si O O Si Si O O Si O O Si Si Si Si O Si O O O O O O Si Si O O O Si O O O O O Si O O O O O Si O O Hf O Hf Hf Hf Hf O O O O O O O O O O O Hf O O O O O O O O O O O O O O Hf Hf Hf O O O O O Hf Hf Hf O O O O O Hf Hf Hf Hf Hf Hf O Hf O Hf Hf O O O O O Hf Hf O O Hf O O O Li O O O Ce O O Ce Li Ce O O O Li O Ce Li O", "tags": "011010011110010011100101011000111100001111111011100001110000000000111001221111211121211221222121121212211212212121211212122122221122111121222112111111111111111111", "positions_angstrom": [[1.5, 6.109, 8.419], [9.191, 1.984, 11.762], [0.26, 10.351, 11.84], [9.453, 1.032, 5.092], [7.103, 5.941, 16.609], [4.208, 8.184, 6.097], [9.647, 2.476, 5.887], [8.864, 6.067, 11.05], [2.061, 8.499, 15.568], [3.935, 9.588, 10.517], [7.079, 4.423, 9.346], [3.072, 6.487, 8.286], [7.533, 4.379, 7.788], [9.506, 4.641, 11.506], [8.498, 3.562, 5.474], [2.8, 2.696, 7.411], [2.203, 1.368, 9.703], [0.319, 3.085, 9.953], [5.69, 9.446, 12.532], [9.347, 2.106, 7.45], [7.524, 4.675, 6.202], [9.413, 3.247, 10.724], [7.769, 8.031, 7.531], [2.921, 3.838, 10.183], [6.704, 9.218, 7.561], [0.368, 7.276, 8.768], [8.57, 6.773, 12.526], [3.265, 4.152, 5.327], [8.193, 6.123, 5.818], [9.105, 8.671, 5.291], [1.806, 2.738, 10.538], [4.488, 4.935, 11.975], [9.296, 0.514, 9.594], [2.812, 3.021, 15.4], [9.963, 10.041, 5.604], [0.976, 9.902, 5.084], [5.645, 8.907, 6.376], [2.952, 1.328, 8.276], [6.011, 0.732, 10.651], [6.736, 1.128, 13.302], [4.107, 9.133, 12.076], [6.642, 0.2, 12.024], [9.424, 0.447, 11.198], [4.187, 4.856, 10.38], [9.848, 6.78, 10.004], [2.338, 2.895, 5.855], [3.59, 7.445, 18.633], [3.771, 6.315, 9.774], [5.5, 4.211, 9.62], [3.351, 7.867, 7.45], [0.69, 3.065, 5.722], [9.98, 10.101, 7.226], [4.397, 5.188, 5.965], [5.094, 10.318, 9.648], [5.956, 9.138, 8.994], [1.721, 2.316, 12.07], [5.934, 4.643, 5.762], [2.359, 10.478, 5.699], [3.961, 5.355, 7.533], [3.424, 9.337, 5.277], [2.252, 0.192, 7.331], [2.692, 1.472, 5.104], [4.458, 0.77, 8.539], [8.807, 7.499, 6.424], [10.143, 7.243, 7.287], [4.354, 6.725, 5.35], [1.04, 8.588, 9.258], [7.493, 5.748, 10.212], [8.015, 3.213, 9.916], [9.003, 0.622, 8.007], [7.481, 0.161, 7.577], [3.94, 7.588, 12.324], [3.588, 5.61, 22.266], [4.738, 3.859, 22.691], [2.962, 5.321, 18.65], [7.658, 5.726, 18.538], [8.269, 5.986, 14.496], [5.914, 4.223, 16.191], [9.988, 3.869, 22.695], [8.865, 10.464, 18.031], [1.019, 7.478, 19.118], [9.891, 6.237, 15.626], [2.296, 3.867, 22.642], [1.248, 9.644, 14.719], [5.058, 5.611, 20.877], [7.902, 0.611, 15.788], [0.914, 8.491, 16.822], [5.057, 9.112, 20.875], [9.984, 10.868, 22.69], [-0.009, 6.562, 17.573], [7.542, 10.866, 22.641], [7.584, 9.116, 20.683], [5.059, 2.114, 20.872], [3.357, 0.475, 18.511], [2.293, 10.864, 22.638], [9.421, 5.012, 18.224], [1.387, 3.814, 15.12], [2.337, 2.119, 20.683], [0.951, 10.697, 19.036], [2.335, 9.118, 20.678], [2.403, 7.141, 14.791], [4.735, 10.863, 22.688], [4.733, 7.361, 22.69], [4.627, 5.504, 17.211], [5.008, 7.49, 17.16], [0.923, 10.869, 21.165], [2.275, 9.084, 18.525], [7.586, 5.615, 20.686], [9.984, 7.365, 22.691], [3.098, 10.053, 12.845], [7.541, 7.369, 22.641], [8.935, 4.191, 14.094], [6.176, 3.863, 21.166], [1.595, 0.754, 13.326], [0.926, 3.869, 21.167], [5.716, 2.286, 16.861], [6.3, 7.356, 18.987], [7.588, 2.118, 20.684], [6.336, 0.553, 19.041], [7.545, 3.866, 22.642], [4.713, 1.88, 18.506], [3.586, 9.112, 22.264], [8.836, 9.116, 22.269], [1.584, 2.056, 18.45], [6.172, 7.363, 21.166], [8.839, 5.615, 22.27], [2.292, 7.368, 22.634], [3.591, 2.112, 22.266], [6.382, 5.07, 14.374], [10.013, 3.146, 15.42], [6.174, 10.864, 21.165], [-0.193, 9.118, 20.879], [2.846, 1.675, 14.548], [8.05, 3.341, 16.362], [6.718, 3.898, 18.808], [4.07, 4.019, 15.106], [8.84, 2.118, 22.27], [7.533, 9.132, 18.618], [-0.191, 2.122, 20.879], [2.337, 5.613, 20.681], [0.921, 7.367, 21.162], [1.739, 5.663, 17.164], [6.255, 9.139, 17.069], [-0.193, 5.617, 20.877], [7.804, 2.71, 13.257], [2.824, 2.541, 16.963], [3.937, 3.613, 19.028], [8.145, 10.055, 11.754], [6.43, 9.747, 14.972], [5.32, 7.692, 15.068], [8.775, 7.619, 18.179], [8.032, 2.096, 18.046], [1.314, 5.698, 15.289], [4.33, 6.105, 13.731], [-0.125, 2.096, 17.211], [10.343, 1.415, 14.505], [3.324, 8.949, 16.536], [8.976, 8.595, 12.782], [1.269, 3.888, 19.112], [9.754, 10.165, 15.92], [1.633, 9.877, 10.234], [8.323, 8.75, 14.704]]}, "run_times": ["melt and quench of 2 cells with the learned potential PET-MAD, 64 runs (162 atoms): 2,129 to 5,358 s each on 4 vCPUs (AMD EPYC, Intel Xeon).", "r²SCAN relaxation, 128 runs (162 atoms): 332 to 5,263 s each on 16 vCPUs (AMD EPYC, Intel Xeon).", "HSE06 single point, 4 runs (162 atoms): 456 to 1,578 s each on 16 vCPUs (AMD EPYC, Intel Xeon)."]}